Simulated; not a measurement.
{"formula": "AgBiP2Se6", "space_group": "R-3", "property": "an insulator's quasiparticle gap, as photoemission measures it", "method": {"name": "G₀W₀, starting from the crystal as relaxed in r²SCAN+rVV10", "program": "dft", "settings": {"start": "PBE"}, "as_run": ["G₀W₀ from PBE, by the DFT code, on the structure that r²SCAN+rVV10 relaxed in the DFT code, with the screening's full dependence on frequency and without spin–orbit coupling or phonons."], "by_quantity": ["band gap, least direct gap: G₀W₀ from PBE"], "in_general": "One step of many-body perturbation theory corrects a starting functional's band edges for screened exchange and correlation. Excitons, phonons and spin–orbit coupling, which usually lower absorption edges, are left out. Started from r²SCAN it averaged 0.1 eV above 24 simple solids' measured gaps, and started from HSE06 0.3, scattering by 0.2. From r²SCAN, shallow filled d levels left gaps too narrow, by 1.4 eV in CuCl and 0.5 in ZnO, probably partly because our basis is incomplete. The DFT code calculates the quasiparticle levels. Our own scripts extrapolate them in plane waves and k-points, interpolate the corrections onto the crystal's denser bands, and for heavy atoms may estimate spin–orbit coupling from its effect in r²SCAN.", "caveats": ["One step of GW depends on its start. From PBE it usually leaves gaps too narrow, most with shallow filled d levels, or where it more than doubles PBE's gap."]}, "notes": ["G₀W₀ from PBE, by the DFT code, on the structure that r²SCAN+rVV10 relaxed in the DFT code, with the screening's full dependence on frequency and without spin–orbit coupling or phonons."], "caution": "Some of these results are doubtful; see the notes after them.", "values": {"band_gap_by_G₀W₀_from_PBE_in_eV": 2.06, "least_direct_gap_by_G₀W₀_from_PBE_in_eV": 2.09, "excess_of_the_least_direct_gap_over_the_band_gap_by_G₀W₀_from_PBE_in_eV": 0.03}, "structure": {"cell": {"a": 6.665, "c": 40.044}, "sites": [["Ag", "6c", 0, 0, 0.0932], ["Bi", "6c", 0, 0, 0.4125], ["P", "6c", 0, 0, 0.2223], ["P", "6c", 0, 0, 0.2789], ["Se", "18f", 0.0009, 0.3746, 0.6274], ["Se", "18f", 0.0113, 0.6475, 0.8716]], "relaxed_in": "r²SCAN+rVV10", "starting_structure": "a measured one from the Crystallography Open Database"}, "notes_on_the_results": {"notes": ["Band gap by G₀W₀: 2.06 eV, indirect, from a point near k = (0.03, 0.13, 0) to Γ. At their nearest, the two edges' k-points lie 0.17 Å⁻¹ apart. The least direct gap is 2.09 eV, at Γ. Here k is in the reciprocal axes of the conventional cell.", "In PBE, G₀W₀'s two edge states lie 1.31 eV apart. With bare exact exchange in place of PBE's exchange and correlation they would lie 7.1 eV apart, so screening takes back 5.0 eV. The quasiparticles' weights Z are 0.75 at the top and 0.77 at the bottom.", "Convergence: 16 k-points, with the screening and the empty bands cut off at 100 eV, give an unconverged 1.99 eV. Extrapolating the mesh, from 4 and 16 points, changes that by +0.02 eV. Extrapolating the basis, by runs with harder PAW files and cutoffs of up to 260 eV on a coarser mesh, and by a remainder that is fitted to higher cutoffs in small cells, changes it by +0.05 eV. An edge lies between the mesh's points, where the correction is interpolated. The numerical error is about ±0.06 eV, mostly from the basis."], "on_the_method": {"caveats": ["An edge lies between the mesh's points, where the correction is interpolated. The numerical error is about ±0.06 eV, mostly from the basis."], "uncertainty_of_the_calculation": {"band gap": "0.06 eV"}}}, "run_times": {"this_calculation": ["G₀W₀@PBE quasiparticle energies with their ground state, 3 runs (20 atoms): from 85 s (1 k-point, 1,306 bands, 100 eV screening cutoff) to 4.1 min (1 k-point, 1,402 bands, 105 eV screening cutoff) on 4 vCPUs (AMD EPYC), summing to 9.3 min.", "G₀W₀@PBE quasiparticle energies with their ground state, 2 runs (20 atoms): 4.3 min (1 k-point, 5,036 bands, 260 eV screening cutoff) and 13 min (16 k-points, 1,306 bands, 100 eV screening cutoff) on 60 vCPUs (AMD EPYC).", "G₀W₀@PBE quasiparticle energies with their ground state (20 atoms, 1 k-point, 2,619 bands, 165 eV screening cutoff): 3.3 min on 16 vCPUs (Intel Xeon).", "r²SCAN+rVV10 single point with band energies (20 atoms, 25 k-points, bands at 2 k-points): 8 s on 4 vCPUs (AMD EPYC).", "r²SCAN single point (20 atoms, 25 k-points): 11 s on 4 vCPUs (AMD EPYC).", "r²SCAN single point (20 atoms, 98 k-points): 10 s on 16 vCPUs (AMD EPYC).", "r²SCAN single point with band energies, 3 runs (20 atoms, 25 k-points): from 8 s (bands at 19 k-points) to 10 s (bands at 41 k-points) on 16 vCPUs (AMD EPYC), summing to 27 s.", "r²SCAN single point with band energies (20 atoms, 25 k-points, bands at 2 k-points): 8 s on 4 vCPUs (AMD EPYC).", "r²SCAN+SOC single point with band energies (20 atoms, 25 k-points, with a search for the band edges over many further k-points): 20 s on 16 vCPUs (AMD EPYC).", "Together these used 19 vCPU-hours."]}}